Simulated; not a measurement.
{"formula": "Sc6Ni7Al16", "space_group": "Fm-3m", "property": "phonon spectrum", "method": {"name": "harmonic phonons by finite displacements in r²SCAN", "program": "The DFT code for the forces and phonopy 4.13 for the interpolation, with our own scripts for the force constants and sums", "known_error": "In our tests on crystals that r²SCAN makes magnetic metals, the highest optical frequency at Γ, without any longitudinal shift, was typically 4% from the measured one and at worst 19% (12 crystals), but it gave a stable ferromagnet (hcp Co) a large imaginary mode in two programs."}, "notes": ["The force constants are from frozen waves at 3 distinct wavevectors, on a superlattice that is at least 17 Å across.", "The electrons are smeared by 0.15 eV, which weakens any anomaly that comes from the Fermi surface.", "The sums over the modes are given whether or not the crystal survives to each temperature, and leave out anharmonicity, thermal expansion, the electrons' part and the spins' part.", "The k-points can move a metal's low modes far: in our tests a denser mesh raised one by half in one metal, and made a large imaginary one real in another.", "The spectrum is that of this magnetic state, and weak moments that the real metal lacks could hide an instability.", "An instability that the Fermi surface causes between the calculated wavevectors could be missed, as could a weak one to a uniform strain.", "The Debye temperature is that of a Debye spectrum with the same mean frequency, and can lie far from the usual one, which rests on the sound waves.", "The dispersion's lines are in the reciprocal axes of the conventional cell, and run from Γ up to the wave that doubles the primitive cell. A point with * is interpolated, which is least sure for the lowest branches, and can make a real mode imaginary."], "caution": "The crystal's structure or ground state is in some doubt; see the notes after the results.", "structure": {"cell": {"a": 12.036}, "sites": [["Sc", "24e", 0.3034, 0, 0], ["Ni", "4a", 0, 0, 0], ["Ni", "24d", 0, 0.25, 0.25], ["Al", "32f", 0.1191, 0.1191, 0.1191], ["Al", "32f", 0.3328, 0.3328, 0.3328]], "relaxed_in": "r²SCAN", "starting_structure": "a calculated one from the Materials Project"}, "values": {"has_imaginary_modes": false, "highest_frequency_cm-1": 397, "optical_frequencies_at_gamma_cm-1": [104, 104, 104, 119, 119, 128, 128, 128, 128, 128, 128, 151, 151, 151, 167, 167, 167, 169, 169, 169, 185, 185, 185, 190, 190, 192, 200, 200, 200, 212, 212, 212, 214, 214, 214, 221, 221, 221, 221, 221, 230, 239, 239, 239, 260, 264, 264, 264, 267, 267, 267, 271, 271, 276, 281, 281, 281, 282, 282, 282, 295, 295, 295, 298, 298, 298, 338, 338, 338, 341, 361, 361, 361, 365, 365, 371, 371, 380, 386, 386, 386, 391, 391, 391], "frequencies_at_zone_boundary_cm-1": {"X": [68, 107, 107, 115, 115, 116, 118, 118, 118, 127, 141, 141, 148, 148, 148, 152, 156, 156, 157, 157, 157, 163, 167, 167, 168, 172, 172, 172, 177, 186, 190, 205, 207, 210, 213, 213, 219, 219, 220, 220, 222, 235, 238, 238, 247, 249, 252, 252, 253, 253, 253, 257, 257, 268, 276, 276, 277, 277, 280, 281, 290, 290, 291, 291, 293, 298, 301, 301, 309, 327, 340, 340, 346, 346, 346, 346, 362, 367, 373, 375, 381, 384, 390, 390, 392, 394, 394], "L": [79, 79, 91, 91, 117, 118, 119, 119, 134, 135, 135, 140, 141, 141, 151, 152, 152, 157, 160, 160, 168, 168, 168, 169, 169, 177, 177, 178, 186, 190, 190, 198, 199, 205, 206, 211, 211, 224, 224, 226, 226, 229, 229, 239, 245, 245, 246, 246, 253, 254, 258, 264, 266, 278, 278, 278, 279, 279, 283, 283, 283, 283, 290, 291, 291, 295, 295, 297, 304, 341, 341, 342, 342, 349, 351, 353, 355, 371, 371, 373, 373, 389, 389, 389, 393, 393, 397]}, "dispersion_cm-1": {"(ζ, 0, 0)": {"ζ = 0": [0, 0, 0, 104, 104, 104, 119, 119, 128, 128, 128, 129, 129, 129, 151, 151, 151, 167, 167, 167, 169, 169, 169, 185, 185, 185, 190, 190, 192, 200, 200, 200, 212, 212, 212, 214, 214, 214, 221, 221, 221, 221, 221, 230, 239, 239, 239, 260, 264, 264, 264, 267, 267, 267, 271, 271, 276, 281, 281, 281, 282, 282, 282, 295, 295, 295, 298, 298, 298, 338, 338, 338, 341, 361, 361, 361, 365, 365, 371, 371, 380, 386, 386, 386, 391, 391, 391], "ζ = 1/2*": [63, 63, 83, 88, 111, 111, 119, 123, 130, 130, 131, 131, 137, 148, 148, 148, 153, 162, 162, 162, 166, 167, 167, 177, 177, 180, 182, 182, 182, 184, 190, 204, 208, 208, 210, 211, 219, 220, 220, 221, 225, 230, 233, 233, 241, 245, 245, 249, 261, 261, 261, 263, 268, 270, 270, 276, 277, 279, 279, 282, 283, 283, 290, 294, 294, 297, 298, 300, 300, 332, 339, 339, 344, 352, 354, 354, 368, 369, 369, 370, 378, 386, 389, 389, 392, 392, 394], "ζ = 1": [68, 107, 107, 115, 115, 116, 118, 118, 118, 127, 141, 141, 148, 148, 148, 152, 156, 156, 157, 157, 157, 163, 167, 167, 168, 172, 172, 172, 177, 186, 190, 205, 207, 210, 213, 213, 219, 219, 220, 220, 222, 235, 238, 238, 247, 249, 252, 252, 253, 253, 253, 257, 257, 268, 276, 276, 277, 277, 280, 281, 290, 290, 291, 291, 293, 298, 301, 301, 309, 327, 340, 340, 346, 346, 346, 346, 362, 367, 373, 375, 381, 384, 390, 390, 392, 394, 394]}, "(ζ, ζ, 0)": {"ζ = 0": [0, 0, 0, 104, 104, 104, 119, 119, 128, 128, 128, 129, 129, 129, 151, 151, 151, 167, 167, 167, 169, 169, 169, 185, 185, 185, 190, 190, 192, 200, 200, 200, 212, 212, 212, 214, 214, 214, 221, 221, 221, 221, 221, 230, 239, 239, 239, 260, 264, 264, 264, 267, 267, 267, 271, 271, 276, 281, 281, 281, 282, 282, 282, 295, 295, 295, 298, 298, 298, 338, 338, 338, 341, 361, 361, 361, 365, 365, 371, 371, 380, 386, 386, 386, 391, 391, 391], "ζ = 1/2*": [67, 86, 89, 100, 116, 117, 121, 127, 127, 127, 134, 137, 140, 142, 150, 153, 154, 159, 160, 160, 165, 165, 167, 169, 173, 176, 178, 180, 182, 186, 192, 197, 201, 209, 209, 212, 214, 221, 224, 225, 226, 231, 236, 236, 239, 242, 247, 251, 253, 261, 262, 264, 266, 269, 272, 275, 278, 279, 280, 282, 283, 285, 290, 292, 294, 298, 298, 300, 303, 335, 341, 342, 346, 347, 350, 350, 360, 369, 372, 374, 375, 387, 389, 391, 392, 393, 395], "ζ = 1": [68, 107, 107, 115, 115, 116, 118, 118, 118, 127, 141, 141, 148, 148, 148, 152, 156, 156, 157, 157, 157, 163, 167, 167, 168, 172, 172, 172, 177, 186, 190, 205, 207, 210, 213, 213, 219, 219, 220, 220, 222, 235, 238, 238, 247, 249, 252, 252, 253, 253, 253, 257, 257, 268, 276, 276, 277, 277, 280, 281, 290, 290, 291, 291, 293, 298, 301, 301, 309, 327, 340, 340, 346, 346, 346, 346, 362, 367, 373, 375, 381, 384, 390, 390, 392, 394, 394]}, "(ζ, ζ, ζ)": {"ζ = 0": [0, 0, 0, 104, 104, 104, 119, 119, 128, 128, 128, 129, 129, 129, 151, 151, 151, 167, 167, 167, 169, 169, 169, 185, 185, 185, 190, 190, 192, 200, 200, 200, 212, 212, 212, 214, 214, 214, 221, 221, 221, 221, 221, 230, 239, 239, 239, 260, 264, 264, 264, 267, 267, 267, 271, 271, 276, 281, 281, 281, 282, 282, 282, 295, 295, 295, 298, 298, 298, 338, 338, 338, 341, 361, 361, 361, 365, 365, 371, 371, 380, 386, 386, 386, 391, 391, 391], "ζ = 1/4*": [49, 49, 87, 98, 98, 108, 122, 122, 125, 129, 129, 134, 138, 138, 149, 149, 151, 160, 164, 164, 169, 169, 173, 178, 178, 182, 182, 183, 184, 193, 193, 199, 201, 209, 209, 209, 220, 220, 223, 223, 225, 229, 229, 230, 242, 242, 248, 254, 254, 258, 261, 263, 269, 269, 274, 279, 280, 280, 282, 282, 283, 283, 290, 291, 291, 291, 298, 298, 301, 336, 336, 342, 345, 353, 353, 358, 368, 368, 369, 373, 373, 388, 388, 388, 392, 392, 395], "ζ = 1/2": [79, 79, 91, 91, 117, 118, 119, 119, 134, 135, 135, 140, 141, 141, 151, 152, 152, 157, 160, 160, 168, 168, 168, 169, 169, 177, 177, 178, 186, 190, 190, 198, 199, 205, 206, 211, 211, 224, 224, 226, 226, 229, 229, 239, 245, 245, 246, 246, 253, 254, 258, 264, 266, 278, 278, 278, 279, 279, 283, 283, 283, 283, 290, 291, 291, 295, 295, 297, 304, 341, 341, 342, 342, 349, 351, 353, 355, 371, 371, 373, 373, 389, 389, 389, 393, 393, 397]}}, "density_of_states": {"bin_width_cm-1": 20, "percent_of_modes": [0, 0, 0, 1, 2, 4, 7, 8, 10, 4, 7, 8, 7, 10, 10, 2, 2, 7, 5, 7]}, "mean_frequency_cm-1": 239, "mean_frequency_by_element_cm-1": {"Sc": 198, "Ni": 168, "Al": 286}, "debye_temperature_of_the_mean_frequency_K": 459, "widest_gap_cm-1": 18, "branch_groups": [{"branches": 69, "range_cm-1": [0, 309], "kinetic_energy_percent": {"Al": 45, "Ni": 30, "Sc": 25}}, {"branches": 18, "range_cm-1": [327, 397], "kinetic_energy_percent": {"Al": 92}}], "zero_point_energy_meV_per_atom": 44.5, "vibrational_free_energy_meV_per_atom": {"50 K": 44, "100 K": 43, "200 K": 31, "298 K": 10, "600 K": -96, "1000 K": -294}, "vibrational_entropy_J_per_K_mol_atoms": {"50 K": 1.1, "100 K": 5.7, "200 K": 16.4, "298 K": 24.7, "600 K": 41.1, "1000 K": 53.6}, "isochoric_heat_capacity_J_per_K_mol_atoms": {"50 K": 3.1, "100 K": 11.0, "200 K": 19.3, "298 K": 22.1, "600 K": 24.2, "1000 K": 24.7}, "isochoric_specific_heat_at_298_K_J_per_g_K": 0.577, "mean_on_site_force_constant_N_per_m": {"Sc": 115, "Ni": 110, "Al": 138}, "rms_displacement_along_one_axis_at_298_K_Å": {"Sc": 0.08, "Ni": 0.08, "Al": 0.074}, "rms_displacement_along_one_axis_at_0_K_Å": {"Sc": 0.046, "Ni": 0.044, "Al": 0.049}}, "ground_state": {"method": "r²SCAN", "program": "dft", "energy_above_hull_meV_per_atom": 12, "magnetic_order": "ferromagnetic", "kind_of_order_is_decided_in_this_method": false}, "notes_on_the_results": {"notes": ["The zone's boundary is listed only where a wave doubles the cell. The softest mode there has 41% of its kinetic energy on Ni, 41% on Sc and 18% on Al, and moves the atoms mostly across the wavevector. Sc moves furthest.", "The forces are those of its calculated ferromagnetic order at 0 K.", "The remaining notes are on the crystal's structure and ground state.", "The magnetic order is undecided, since the lowest states are too close to rank with confidence. DFT often gives a metal weak moments that the real one lacks, so this one's may not be real."]}, "run_times": {"this_property": ["r²SCAN single point, 28 runs (spin-polarised): from 28 s (29 atoms, 6×6×6 k-mesh) to 24 min (58 atoms, 108 k-points) on 16 vCPUs, summing to 6.1 h.", "phonopy, phonon spectrum and thermal properties from given force constants (29 atoms): 2 s on 4 vCPUs (Intel Xeon).", "phonopy, phonon density of states from given force constants (29 atoms): 3 s on 4 vCPUs (Intel Xeon).", "phonopy, phonon dispersion from given force constants (29 atoms): 2 s on 4 vCPUs (Intel Xeon).", "Together these used 98 vCPU-hours."]}}